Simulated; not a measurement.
{"formula": "MgCd2S3", "space_group": "Imm2", "property": "point defect", "of": {"defect": "S on Cd's site"}, "method": {"name": "r²SCAN supercell at one k-point, searched from several starting structures in PBEsol, corrected for its size, and set against HSE06's band edges", "program": "VASP 6.6.1, with our DFT code for the band edges and the permittivity, and pydefect 0.10.1 for the correction", "known_error": "This sort of defect wasn't checked systematically, but donors' levels deeper than 0.1 eV were 0.4 eV from measured ones on average, and anion vacancies' 0.6 eV; formation energies were 0.5 eV off for Schottky and Frenkel pairs, nearly all in halides, and a like calculation of neutral oxygen vacancies was 0.8 eV off."}, "notes": ["Charges from +4 to −2 were calculated, in a supercell of 48 atoms whose images lie 10.1 Å apart. There, at one mean-value k-point, away from Γ, VASP relaxed 25 defect structures with PBEsol, and then, with r²SCAN, the best at each charge that the defect held. A relaxation stops, often at its first step in the second functional, once it is predicted to gain under 4 meV more in the first or 8 meV in the second, and that gain is counted. One that runs out of steps may have up to 50 meV left. The size correction (after Kumagai and Oba) uses a static permittivity of 7.9 to 8.0 by axis.", "The remaining notes are on the crystal's structure and ground state.", "The gap in r²SCAN is typically 20 to 30% too narrow, by our tests."], "caution": "Some of these results are doubtful; see the notes after them.", "values": {"host_band_gap_eV": 2.78, "stable_charges": [2, 1, 0, -1, -2], "transition_levels": [{"charges": "+2/+1", "above_valence_band_eV": 0.26, "below_conduction_band_eV": 2.52}, {"charges": "+1/0", "above_valence_band_eV": 0.8, "below_conduction_band_eV": 1.98}, {"charges": "0/-1", "above_valence_band_eV": 1.93, "below_conduction_band_eV": 0.85}, {"charges": "-1/-2", "above_valence_band_eV": 2.31, "below_conduction_band_eV": 0.46}], "formation_energy_with_fermi_level_at_valence_band_top_eV": {"+3": 1.45, "+2": 1.08, "+1": 1.34, "0": 2.14, "-1": 4.07, "-2": 6.38}, "formation_energy_with_fermi_level_in_mid_gap_eV": 2.14, "growth_for_these_energies": {"favours_the_defect": "most", "chemical_potentials_from_elements_at_0_K_eV": {"S": 0.0, "Cd": -1.62}, "in_equilibrium_with": ["the phases into which the crystal would decompose, in its place", "elemental S", "solid CdS from the Materials Project"]}, "opposite_growth": {"chemical_potentials_from_elements_at_0_K_eV": {"S": -1.62, "Cd": 0.0}, "in_equilibrium_with": ["the phases into which the crystal would decompose, in its place", "elemental Cd", "solid CdS from the Materials Project"], "adds_to_formation_energy_eV": 3.24}, "unpaired_electrons": {"+2": 0, "+1": 1, "0": 0, "-1": 1, "-2": 0}, "capture_of_a_carrier": {"charge_before": -1, "captures": "hole", "zero_phonon_line_eV": 1.93, "relaxation_energy_eV": 1.05, "mean_phonon_energy_meV": null, "huang_rhys_factor": null, "classical_barrier_to_nonradiative_capture_eV": null, "emission_peak_if_radiative_eV": 0.88, "emission_width_at_300_K_eV": 0.56}}, "structure": {"cell": {"a": 4.107, "b": 12.308, "c": 5.796}, "sites": [["Mg", "2a", 0, 0, 0], ["Cd", "4d", 0, 0.3347, 0.0031], ["S", "2b", 0, 0.5, 0.2676], ["S", "4d", 0, 0.162, 0.2444]], "relaxed_in": "r²SCAN", "starting_structure": "a calculated one from the Alexandria database"}, "ground_state": {"method": "r²SCAN", "program": "our DFT code", "energy_above_hull_meV_per_atom": 12, "magnetic_order": "none"}, "notes_on_the_results": {"notes": ["Aligned by the mean electrostatic potential, HSE06's valence-band top lies 0.40 eV below r²SCAN's, and its conduction-band bottom 0.14 eV above r²SCAN's, whose gap is 2.24 eV with the supercell's settings. Unless it is said below, a deep level stays put while those edges move, so its depth changes by that edge's shift.", "At a charge of +2, it has 4 S at 2.08 to 2.69 Å, where Cd had 4 S at 2.54 Å. At a charge of +1, with one unpaired electron and 81% of the atoms' spin on three S, it has 2 S at 2.12 Å, where Cd had 4 S at 2.54 Å (of which 2 S are now 2.95 Å away), and lies 0.5 Å off the site. At a charge of 0, it has 3 S at 2.21 to 2.74 Å, where Cd had 4 S at 2.54 Å (of which 1 S is now 3.39 Å away), and lies 0.9 Å off the site. At a charge of −1, with one unpaired electron and 57% of the atoms' spin on one S, it has 1 S at 2.10 Å, where Cd had 4 S at 2.54 Å (of which 3 S are now 2.92 to 3.59 Å away), and lies 1.3 Å off the site. At a charge of −2, it has 1 S at 2.14 Å and 1 Mg at 2.46 Å, where Cd had 4 S at 2.54 Å (of which 3 S are now 2.99 to 3.75 Å away), and lies 1.7 Å off the site, and one S atom has moved 0.9 Å away from the defect's site.", "These energies put the crystal 12 meV per atom above its competing phases of other formulas, which is within the functional's error, so it is taken as level with them, which narrows the chemical potentials' range or fixes them.", "At a charge of −1 the defect can capture a hole from the valence-band top, which frees 1.93 eV. The atoms then rearrange, by 13.9 amu^½ Å in mass-weighted distance, and give 1.05 eV to phonons, so the emission peaks at 0.88 eV. Of that relaxation, 0.14 eV is the correction for the cell's size, mostly for the ions' polarisation beyond it. The motion and its forces are only those within the cell. An atom moves by 1.5 Å or more, so that distance is too long if a like site lies nearer. By the forces that set off that motion, the phonons' mean energy is 16 meV, and so the Huang–Rhys factor is 66. That makes the band 0.30 eV wide at half its height in the cold, and 0.56 eV at 300 K. The two states' parabolas cross 0.18 eV up, which is the classical barrier to capture without light. Any error in HSE06's gap passes into these energies. One pair of parabolas doesn't describe so long a move, so the phonons' energy, the Huang–Rhys factor and the barrier can't be trusted. In our tests in GaN, this method's emission peaks were 0.15 to 0.9 eV too low.", "That near the valence-band top, and at so high a charge, (+2/+1) may not lie in the gap at all, given the error of the correction for the cell's size.", "With the Fermi level at the valence-band top, the formation energy is 2.48 eV at a charge of +4. By these runs that charge is never stable, and in a larger cell the defect may not keep it.", "At a charge of +3, where it isn't stable, the last carriers may be the band's own, which only so small a cell holds near the defect. The size correction reaches 2.0 eV, so the energy at a charge of +3 is less sure. The level (+2/+1) lies inside r²SCAN's own valence band, and would leave the gap if it moved with that edge to HSE06's. Only the nearest neighbours are listed, so longer bonds may be left out. HSE06 often makes so wide a gap too narrow, by a few tenths of an eV or, in the widest, by over 2 eV, so levels may lie further from one edge or both than is given, and one just inside the true gap may be missed. The edges' error also passes into the formation energies of charged states, and of those with a shallow or localised carrier.", "Another form of this crystal is 5 meV per atom lower, so this one may be unstable to a distortion that this supercell can't hold."]}, "run_times": {"this_property": ["Our DFT code, r²SCAN single point (6 atoms, 64 k-points): 7 s on 4 vCPUs (AMD EPYC).", "Our DFT code, HSE06 single point (6 atoms, 72 k-points): 27 s on 16 vCPUs (AMD EPYC).", "Our DFT code, r²SCAN single point with band energies (6 atoms, 135 k-points, bands at 4 k-points): 7 s on 4 vCPUs (AMD EPYC).", "Our DFT code, r²SCAN DFPT Γ-point phonons, permittivity and Born charges with their ground state (6 atoms, 120 k-points, further k-points of its own for the field's response): 30 s on 16 vCPUs (AMD EPYC).", "pydefect, finite-size charge corrections, 27 runs: 2 to 3 s each on 4 vCPUs (AMD EPYC), summing to 61 s.", "Its runs, timed or not, include those on the perfect crystal, and any on an element, but not those behind its hull of competing phases."]}}